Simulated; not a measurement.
{"subject": "A step of wet etching: the Ge–O bond of GeCl₃–OGeH₃, attacked in water by H₃O⁺ (hydrolysis), with 3 further water molecules", "context": "The cluster is a free molecule that stands for one site of GeO₂, with no lattice to hold it. The etchant is met in acid baths. Clusters and etchants are crossed systematically, so this needn't be a workable etch, and one step's rate isn't a film's etch rate.", "cluster_smiles": "[Cl][Ge:1]([Cl])([Cl])[O:2][GeH3]", "etchant_smiles": "[OH3+:3]", "numbered_atoms": "1 is the centre, 2 leaves it, and 3 or an atom like it attacks. Protons on N, O, S and halogens are free to move, so the names are of the starting forms.", "total_charge": 1, "method": {"search": "A learned potential (OrbMol-v2), with a correction for the solvent that we fitted to DFT, searched at random for the complexes, intermediates and saddles, with protons passing directly or by way of the other molecules. It kept only paths on which the named etchant breaks the named bond, though a water may bind the centre too, and which leave the cluster's other bonds whole. So an attack by another of the molecules, on another bond or on a capping group may be faster. Most of that search ran on a quicker network that we taught to copy the potential, which then refined the lowest. All structures are closed shells, so no path by way of radicals, or of the solid's own electrons and holes, was searched.", "structures_and_vibrations": "B3LYP-D4 in PySCF, in a C-PCM continuum of water with SMD's radii (but at least 2 Å for metals), then converged the lowest candidates, followed each saddle downhill to both its ends by relaxations in short steps, and gave the vibrations, by differences of its forces. Its basis is def2-SVP on H to F, and def2-TZVP on heavier atoms without the main groups' f functions, with diffuse functions on N, chalcogens and halogens. Every structure, vibration and energy here is from DFT or beyond. ", "energies": "Final energies are single points by PySCF, in the def2-TZVPD basis with density fitting, in SMD's continuum of water at 25 °C, with SMD18's radii for Br and I and at least 2 Å for each metal. Elements past Kr have def2's scalar-relativistic core potentials, and there is no other relativity, no spin–orbit coupling and no counterpoise correction. The second continuum is C-PCM, with 1.2 times the van der Waals radii (1.32 Å for H, and at least 2.4 Å for metals) and no surface tensions. The values in a vacuum are on the same structures. There most ions with two or more negative charges don't bind their last electrons, which only the basis holds in. CCSD(T) is a composite estimate of its basis limit in a vacuum, with ωB97M-V's solvation energy added: Hartree–Fock in quadruple zeta, MP2's correlation extrapolated from triple and quadruple zeta (both by PySCF), and Psi4's DLPNO-CCSD(T) less its local MP2 in triple zeta, with its normal cut-offs, but for a tight one on pairs and looser ones on triples. The bases are jun-cc-pV(n+d)Z for H, B to F and Al to Cl, cc-pwCVnZ for the d block, and aug-cc-pwCVnZ less its highest diffuse shell for the heavier p block, with core potentials from Cu on. The d block's outer cores and the heavier p block's d shells are correlated, and other cores are frozen. On 14 small reactions of ours, the local approximation was 0.014 eV (0.6% of their mean size) from canonical CCSD(T) on average, and at most 0.04 eV (3%), and bound every complex a little too weakly.", "charges_and_bond_orders": "Charges, Wiberg's bond orders (both in intrinsic atomic orbitals) and frontier levels are ωB97M-V's in SMD. Atoms are numbered by their lines in that point's own structure, and angles are in degrees.", "free_energies": "A free energy adds to each method's energy the zero-point and thermal terms of a rigid rotor and harmonic oscillator, with Grimme's free-rotor entropy for soft modes, at 1 mol/L. Each state is the lowest arrangement that was found for it, with no symmetry number or entropy of conformers, so values are for one bond. Changes of conformer and of hydrogen bonds, the moves of protons away from an intermediate's centre or within the reactants' and products' complexes, and a metal's uptake of water are all taken to be fast.", "barriers_and_rates": "The barrier is the largest rise in free energy along the path, from the separate reactants, their complex, or any intermediate that is reached before that rise's top. B3LYP-D4, with estimated thermal terms, judges which minima off the path are so reached. But where such a minimum seemed deep enough to raise the barrier, and its way in lay within about 30 kJ/mol of that top, ωB97M-V at 25 °C settles it for all methods. Every method's barrier is along the path that is lowest by ωB97M-V, which needn't be its own lowest. Rates are Eyring's, with no tunnelling or recrossing. The continuum is that of pure water at 25 °C at every temperature, which is a rough stand-in for a hot or concentrated bath, and its own entropy is counted in the energy. Bringing molecules together costs a gas's entropy here, so a barrier from the separate reactants probably grows too fast with temperature, by roughly 15 kJ/mol in 100 K, and these rates give no reliable activation energy."}, "known_errors": "These calculations missed their check against measurements, in every method. On 31 measured rates of molecules in water, ωB97M-V's barriers are 13 kJ/mol (17%) off on average, which is over a hundredfold in rate. It orders 49 of 53 clearly different pairs of molecules' rates rightly, but its differences are about as far off as the measured ones are large. Against 19 etch rates of Si, Ge and their compounds, each taken as one site's barrier, it's 27 kJ/mol (30%) off, and orders only 16 of 21 clear pairs rightly, so it doesn't predict selectivities. Its 22 activation energies are 30 kJ/mol (51%) too low on average. No molecule tested an oxidation, fluoride's attack on Si, or any bond of Si or Ge but Si–O, and nothing tested HfO₂, ZrO₂, a low-k film or any III–V compound but AlN. Water's own path also runs in such a bath, so a barrier above water's doesn't mean that this etchant slows the step. In our own tests, three new searches in place of the one, with an earlier and less thorough way of following them up, moved 102 barriers by 4 kJ/mol (6%) on average, 13 of them by over 10, and by at most 26. Converging and vibrating the structures again in a triple-zeta basis on every atom moved 21 smaller cases' barriers by 1.2 kJ/mol (1.4%) on average, and by at most 4. The forces leave out the grid's response. Adding it, on a finer grid, moved 34 structures' free energies by 0.3 kJ/mol on average (0.4% of a typical barrier), and by at most 3.", "separate_reactants": {"about": "The zero of every level is the cluster alone at 1 mol/L, and the etchant together with its waters at 1 mol/L, each in the continuum.", "cluster": {"centre": "Ge2", "centre's_charge": 1.26, "centre's_neighbours": [{"atoms": "Ge2–O5", "group": "O(Ge), which leaves", "length_ang": 1.733, "bond_order": 0.86, "charge": -0.91, "hydrogen_bonds_accepted": 0}, {"atoms": "Ge2–Cl1", "group": "Cl", "length_ang": 2.152, "bond_order": 0.88, "charge": -0.29, "hydrogen_bonds_accepted": 0, "angle_from_the_leaving_atom": 108}, {"atoms": "Ge2–Cl3", "group": "Cl", "length_ang": 2.159, "bond_order": 0.86, "charge": -0.3, "hydrogen_bonds_accepted": 0, "angle_from_the_leaving_atom": 112}, {"atoms": "Ge2–Cl4", "group": "Cl", "length_ang": 2.159, "bond_order": 0.86, "charge": -0.3, "hydrogen_bonds_accepted": 0, "angle_from_the_leaving_atom": 112}], "highest_filled_eV": -11.181, "lowest_empty_eV": -0.117}, "etchant_with_its_waters": {"molecules": "H₃O⁺ + 3 H₂O", "highest_filled_eV": -12.24, "imaginary_modes_counted_as_real_per_cm": ["30i"]}}, "mechanism": "associative: the centre takes a new group, and the bond breaks afterwards", "lowest_path_found": [{"point": "the reactants' complex", "molecules": "Ge₂H₃OCl₃ + H₃O⁺ + 3 H₂O", "free_energy_at_25_C_kJ_per_mol": {"ωB97M-V": 39.2, "PBE0-D3(BJ)": 35.2, "r²SCAN-D4": 35.8, "LC-ωPBE-D3(BJ)": 38.7, "ωB97M-V in C-PCM": 49.5}, "energy_without_thermal_terms_by_ωB97M-V_kJ_per_mol": -27.1, "centre": "Ge2", "centre's_charge": 1.24, "centre's_neighbours": [{"atoms": "Ge2–O5", "group": "O(Ge), which leaves", "length_ang": 1.753, "bond_order": 0.81, "charge": -0.88, "hydrogen_bonds_accepted": 2}, {"atoms": "Ge2–Cl1", "group": "Cl", "length_ang": 2.152, "bond_order": 0.88, "charge": -0.29, "hydrogen_bonds_accepted": 0, "angle_from_the_leaving_atom": 111}, {"atoms": "Ge2–Cl3", "group": "Cl", "length_ang": 2.146, "bond_order": 0.9, "charge": -0.28, "hydrogen_bonds_accepted": 0, "angle_from_the_leaving_atom": 108}, {"atoms": "Ge2–Cl4", "group": "Cl", "length_ang": 2.152, "bond_order": 0.88, "charge": -0.29, "hydrogen_bonds_accepted": 0, "angle_from_the_leaving_atom": 111}]}, {"point": "saddle 1", "what": "Between the two ends of its descents, Ge2–O9 forms.", "unstable_mode_per_cm": "77i", "that_mode_mostly_changes": ["Ge2–O9"], "free_energy_at_25_C_kJ_per_mol": {"ωB97M-V": 60.3, "PBE0-D3(BJ)": 62.7, "r²SCAN-D4": 61.2, "LC-ωPBE-D3(BJ)": 64.9, "ωB97M-V in C-PCM": 68.3}, "energy_without_thermal_terms_by_ωB97M-V_kJ_per_mol": -13.7, "centre": "Ge2", "centre's_charge": 1.24, "centre's_neighbours": [{"atoms": "Ge2–O5", "group": "O(Ge), which leaves", "length_ang": 1.764, "bond_order": 0.77, "charge": -0.88, "hydrogen_bonds_accepted": 1}, {"atoms": "Ge2–Cl1", "group": "Cl", "length_ang": 2.161, "bond_order": 0.88, "charge": -0.28, "hydrogen_bonds_accepted": 0, "angle_from_the_leaving_atom": 117}, {"atoms": "Ge2–Cl3", "group": "Cl", "length_ang": 2.165, "bond_order": 0.86, "charge": -0.29, "hydrogen_bonds_accepted": 0, "angle_from_the_leaving_atom": 118}, {"atoms": "Ge2–Cl4", "group": "Cl", "length_ang": 2.211, "bond_order": 0.78, "charge": -0.37, "hydrogen_bonds_accepted": 0, "angle_from_the_leaving_atom": 100}, {"atoms": "Ge2–O9", "group": "OH₂", "length_ang": 2.482, "bond_order": 0.17, "charge": -0.74, "hydrogen_bonds_accepted": 0, "angle_from_the_leaving_atom": 81}], "other_imaginary_modes_counted_as_real_per_cm": ["60i"]}, {"point": "intermediate 1", "what": "an adduct", "molecules": "Ge₂H₅O₂Cl₃ + H₃O⁺ + 2 H₂O", "free_energy_at_25_C_kJ_per_mol": {"ωB97M-V": 59.1, "PBE0-D3(BJ)": 62.5, "r²SCAN-D4": 56.4, "LC-ωPBE-D3(BJ)": 66.5, "ωB97M-V in C-PCM": 75.0}, "energy_without_thermal_terms_by_ωB97M-V_kJ_per_mol": -22.8, "centre": "Ge2", "centre's_charge": 1.26, "centre's_neighbours": [{"atoms": "Ge2–O5", "group": "O(Ge), which leaves", "length_ang": 1.785, "bond_order": 0.74, "charge": -0.87, "hydrogen_bonds_accepted": 1}, {"atoms": "Ge2–Cl1", "group": "Cl", "length_ang": 2.19, "bond_order": 0.82, "charge": -0.33, "hydrogen_bonds_accepted": 0, "angle_from_the_leaving_atom": 118}, {"atoms": "Ge2–Cl3", "group": "Cl", "length_ang": 2.279, "bond_order": 0.69, "charge": -0.41, "hydrogen_bonds_accepted": 0, "angle_from_the_leaving_atom": 96}, {"atoms": "Ge2–Cl4", "group": "Cl", "length_ang": 2.191, "bond_order": 0.83, "charge": -0.33, "hydrogen_bonds_accepted": 0, "angle_from_the_leaving_atom": 119}, {"atoms": "Ge2–O10", "group": "OH₂", "length_ang": 2.074, "bond_order": 0.37, "charge": -0.68, "hydrogen_bonds_accepted": 0, "angle_from_the_leaving_atom": 88}]}, {"point": "saddle 2", "what": "Between the two ends of its descents, H16 moves from O7 to O5.", "unstable_mode_per_cm": "161i", "that_mode_mostly_changes": ["O7–H16", "O5–H16"], "free_energy_at_25_C_kJ_per_mol": {"ωB97M-V": 58.4, "PBE0-D3(BJ)": 60.2, "r²SCAN-D4": 54.2, "LC-ωPBE-D3(BJ)": 62.2, "ωB97M-V in C-PCM": 72.5}, "energy_without_thermal_terms_by_ωB97M-V_kJ_per_mol": -10.1, "note": "By ωB97M-V, with the thermal terms, it lies under a neighbouring minimum, and so is no barrier from that side.", "centre": "Ge2", "centre's_charge": 1.27, "centre's_neighbours": [{"atoms": "Ge2–O5", "group": "OH(Ge), which leaves", "length_ang": 1.834, "bond_order": 0.63, "charge": -0.79, "hydrogen_bonds_accepted": 0}, {"atoms": "Ge2–Cl1", "group": "Cl", "length_ang": 2.186, "bond_order": 0.85, "charge": -0.32, "hydrogen_bonds_accepted": 0, "angle_from_the_leaving_atom": 120}, {"atoms": "Ge2–Cl3", "group": "Cl", "length_ang": 2.184, "bond_order": 0.84, "charge": -0.32, "hydrogen_bonds_accepted": 0, "angle_from_the_leaving_atom": 118}, {"atoms": "Ge2–Cl4", "group": "Cl", "length_ang": 2.272, "bond_order": 0.7, "charge": -0.4, "hydrogen_bonds_accepted": 0, "angle_from_the_leaving_atom": 92}, {"atoms": "Ge2–O9", "group": "OH₂", "length_ang": 1.998, "bond_order": 0.43, "charge": -0.69, "hydrogen_bonds_accepted": 0, "angle_from_the_leaving_atom": 87}], "other_changing_bonds": [{"atoms": "O5–H16", "length_ang": 1.129, "bond_order": 0.5}, {"atoms": "O7–H16", "length_ang": 1.309, "bond_order": 0.33}], "other_imaginary_modes_counted_as_real_per_cm": ["84i"]}, {"point": "intermediate 2", "what": "an adduct", "molecules": "Ge₂H₆O₂Cl₃⁺ + 3 H₂O", "free_energy_at_25_C_kJ_per_mol": {"ωB97M-V": 65.1, "PBE0-D3(BJ)": 68.8, "r²SCAN-D4": 63.5, "LC-ωPBE-D3(BJ)": 71.3, "ωB97M-V in C-PCM": 79.1}, "energy_without_thermal_terms_by_ωB97M-V_kJ_per_mol": -11.8, "centre": "Ge2", "centre's_charge": 1.27, "centre's_neighbours": [{"atoms": "Ge2–O5", "group": "OH(Ge), which leaves", "length_ang": 1.851, "bond_order": 0.6, "charge": -0.76, "hydrogen_bonds_accepted": 0}, {"atoms": "Ge2–Cl1", "group": "Cl", "length_ang": 2.184, "bond_order": 0.85, "charge": -0.31, "hydrogen_bonds_accepted": 0, "angle_from_the_leaving_atom": 120}, {"atoms": "Ge2–Cl3", "group": "Cl", "length_ang": 2.183, "bond_order": 0.84, "charge": -0.32, "hydrogen_bonds_accepted": 0, "angle_from_the_leaving_atom": 117}, {"atoms": "Ge2–Cl4", "group": "Cl", "length_ang": 2.266, "bond_order": 0.71, "charge": -0.39, "hydrogen_bonds_accepted": 0, "angle_from_the_leaving_atom": 90}, {"atoms": "Ge2–O9", "group": "OH₂", "length_ang": 1.984, "bond_order": 0.45, "charge": -0.69, "hydrogen_bonds_accepted": 0, "angle_from_the_leaving_atom": 87}]}, {"point": "saddle 3", "what": "Between the two ends of its descents, H16 moves from O7 to O10.", "unstable_mode_per_cm": "340i", "that_mode_mostly_changes": ["O10–H16", "O7–H16"], "free_energy_at_25_C_kJ_per_mol": {"ωB97M-V": 58.1, "PBE0-D3(BJ)": 59.9, "r²SCAN-D4": 53.5, "LC-ωPBE-D3(BJ)": 60.5, "ωB97M-V in C-PCM": 72.8}, "energy_without_thermal_terms_by_ωB97M-V_kJ_per_mol": -8.3, "note": "By ωB97M-V, with the thermal terms, it lies under a neighbouring minimum, and so is no barrier from that side.", "centre": "Ge2", "centre's_charge": 1.27, "centre's_neighbours": [{"atoms": "Ge2–O5", "group": "OH(Ge), which leaves", "length_ang": 1.984, "bond_order": 0.44, "charge": -0.77, "hydrogen_bonds_accepted": 0}, {"atoms": "Ge2–Cl1", "group": "Cl", "length_ang": 2.19, "bond_order": 0.82, "charge": -0.31, "hydrogen_bonds_accepted": 0, "angle_from_the_leaving_atom": 87}, {"atoms": "Ge2–Cl3", "group": "Cl", "length_ang": 2.188, "bond_order": 0.83, "charge": -0.32, "hydrogen_bonds_accepted": 0, "angle_from_the_leaving_atom": 87}, {"atoms": "Ge2–Cl4", "group": "Cl", "length_ang": 2.267, "bond_order": 0.72, "charge": -0.41, "hydrogen_bonds_accepted": 0, "angle_from_the_leaving_atom": 177}, {"atoms": "Ge2–O7", "group": "OH₂", "length_ang": 1.826, "bond_order": 0.64, "charge": -0.72, "hydrogen_bonds_accepted": 0, "angle_from_the_leaving_atom": 86}], "other_changing_bonds": [{"atoms": "O7–H16", "length_ang": 1.15, "bond_order": 0.47}, {"atoms": "O10–H16", "length_ang": 1.27, "bond_order": 0.36}]}, {"point": "intermediate 3", "what": "an adduct", "molecules": "Ge₂H₅O₂Cl₃ + H₃O⁺ + 2 H₂O", "free_energy_at_25_C_kJ_per_mol": {"ωB97M-V": 49.9, "PBE0-D3(BJ)": 52.4, "r²SCAN-D4": 48.7, "LC-ωPBE-D3(BJ)": 54.3, "ωB97M-V in C-PCM": 68.5}, "energy_without_thermal_terms_by_ωB97M-V_kJ_per_mol": -26.6, "centre": "Ge2", "centre's_charge": 1.27, "centre's_neighbours": [{"atoms": "Ge2–O5", "group": "OH(Ge), which leaves", "length_ang": 1.994, "bond_order": 0.42, "charge": -0.77, "hydrogen_bonds_accepted": 0}, {"atoms": "Ge2–Cl1", "group": "Cl", "length_ang": 2.29, "bond_order": 0.69, "charge": -0.44, "hydrogen_bonds_accepted": 0, "angle_from_the_leaving_atom": 178}, {"atoms": "Ge2–Cl3", "group": "Cl", "length_ang": 2.19, "bond_order": 0.83, "charge": -0.33, "hydrogen_bonds_accepted": 0, "angle_from_the_leaving_atom": 87}, {"atoms": "Ge2–Cl4", "group": "Cl", "length_ang": 2.189, "bond_order": 0.82, "charge": -0.32, "hydrogen_bonds_accepted": 0, "angle_from_the_leaving_atom": 87}, {"atoms": "Ge2–O10", "group": "OH", "length_ang": 1.807, "bond_order": 0.7, "charge": -0.79, "hydrogen_bonds_accepted": 1, "angle_from_the_leaving_atom": 86}]}, {"point": "saddle 4", "what": "Between the two ends of its descents, Ge2–O5 breaks.", "unstable_mode_per_cm": "95i", "that_mode_mostly_changes": ["Ge2–O5"], "free_energy_at_25_C_kJ_per_mol": {"ωB97M-V": 66.8, "PBE0-D3(BJ)": 65.7, "r²SCAN-D4": 62.1, "LC-ωPBE-D3(BJ)": 69.3, "ωB97M-V in C-PCM": 68.0}, "energy_without_thermal_terms_by_ωB97M-V_kJ_per_mol": -2.4, "centre": "Ge2", "centre's_charge": 1.25, "centre's_neighbours": [{"atoms": "Ge2–O5", "group": "OH(Ge), which leaves", "length_ang": 2.534, "bond_order": 0.15, "charge": -0.83, "hydrogen_bonds_accepted": 0}, {"atoms": "Ge2–Cl1", "group": "Cl", "length_ang": 2.157, "bond_order": 0.87, "charge": -0.29, "hydrogen_bonds_accepted": 0, "angle_from_the_leaving_atom": 82}, {"atoms": "Ge2–Cl3", "group": "Cl", "length_ang": 2.187, "bond_order": 0.82, "charge": -0.34, "hydrogen_bonds_accepted": 0, "angle_from_the_leaving_atom": 170}, {"atoms": "Ge2–Cl4", "group": "Cl", "length_ang": 2.156, "bond_order": 0.88, "charge": -0.28, "hydrogen_bonds_accepted": 0, "angle_from_the_leaving_atom": 83}, {"atoms": "Ge2–O7", "group": "OH", "length_ang": 1.783, "bond_order": 0.76, "charge": -0.79, "hydrogen_bonds_accepted": 1, "angle_from_the_leaving_atom": 72}]}, {"point": "the products' complex", "molecules": "GeHOCl₃ + GeH₅O⁺ + 3 H₂O", "free_energy_at_25_C_kJ_per_mol": {"ωB97M-V": 42.0, "PBE0-D3(BJ)": 37.5, "r²SCAN-D4": 39.6, "LC-ωPBE-D3(BJ)": 41.5, "ωB97M-V in C-PCM": 45.9}, "energy_without_thermal_terms_by_ωB97M-V_kJ_per_mol": -27.0, "centre": "Ge2", "centre's_charge": 1.26, "centre's_neighbours": [{"atoms": "Ge2–O5", "group": "OH₂(Ge), which leaves", "length_ang": 4.449, "bond_order": 0, "charge": -0.7, "hydrogen_bonds_accepted": 0}, {"atoms": "Ge2–Cl1", "group": "Cl", "length_ang": 2.144, "bond_order": 0.9, "charge": -0.28, "hydrogen_bonds_accepted": 0}, {"atoms": "Ge2–Cl3", "group": "Cl", "length_ang": 2.152, "bond_order": 0.88, "charge": -0.29, "hydrogen_bonds_accepted": 0}, {"atoms": "Ge2–Cl4", "group": "Cl", "length_ang": 2.154, "bond_order": 0.88, "charge": -0.29, "hydrogen_bonds_accepted": 0}, {"atoms": "Ge2–O10", "group": "OH", "length_ang": 1.755, "bond_order": 0.81, "charge": -0.82, "hydrogen_bonds_accepted": 1}]}], "barrier": {"at_25_C_kJ_per_mol": {"ωB97M-V": 66.8, "PBE0-D3(BJ)": 68.8, "r²SCAN-D4": 63.5, "LC-ωPBE-D3(BJ)": 71.3, "ωB97M-V in C-PCM": 79.1}, "range_over_the_methods_kJ_per_mol": 15.6, "that_range_as_percent_of_ωB97M-V's_barrier": 23, "by_ωB97M-V_it_runs": "from the separate reactants to saddle 4", "its_parts_by_ωB97M-V_kJ_per_mol": {"energy_in_a_vacuum": -3.1, "the_continuum": 0.6, "zero_point_energy": 7.8, "thermal_enthalpy": -4.9, "minus_T_times_entropy": 66.3}, "the_same_rise_by_the_structures'_B3LYP-D4_kJ_per_mol": 69.5}, "rates": [{"celsius": 25, "barrier_by_ωB97M-V_kJ_per_mol": 66.8, "log10_of_the_rate_per_second_with_1_mol_per_L_of_etchant": {"ωB97M-V": 1.1, "PBE0-D3(BJ)": 0.7, "r²SCAN-D4": 1.7, "LC-ωPBE-D3(BJ)": 0.3, "ωB97M-V in C-PCM": -1.1}, "log10_of_the_dilute_rate_constant_from_the_separate_reactants_by_ωB97M-V_L_per_mol_s": 1.1}, {"celsius": 80, "barrier_by_ωB97M-V_kJ_per_mol": 78.8, "log10_of_the_rate_per_second_with_1_mol_per_L_of_etchant": {"ωB97M-V": 1.2, "PBE0-D3(BJ)": 1.0, "r²SCAN-D4": 1.7, "LC-ωPBE-D3(BJ)": 0.6, "ωB97M-V in C-PCM": -0.6}}, {"celsius": 160, "barrier_by_ωB97M-V_kJ_per_mol": 96.3, "log10_of_the_rate_per_second_with_1_mol_per_L_of_etchant": {"ωB97M-V": 1.3, "PBE0-D3(BJ)": 1.2, "r²SCAN-D4": 1.9, "LC-ωPBE-D3(BJ)": 0.9, "ωB97M-V in C-PCM": 0.0}}], "net_reaction": {"about": "That bond's reaction with the neutral reagent, between separate molecules in the continuum with no explicit water, each at 1 mol/L but for water, which is pure. Against eight measured equilibria, ωB97M-V's net reactions are 28 kJ/mol (109%) too favourable for the four in which HF replaces a borate's OH, and 6 (47%) off on average for the rest.", "smiles": "O + [Cl][Ge]([Cl])([Cl])[O][GeH3] >> [OH][GeH3] + [OH][Ge]([Cl])([Cl])[Cl]", "free_energy_at_25_C_kJ_per_mol": {"ωB97M-V": 4.1, "PBE0-D3(BJ)": 3.7, "r²SCAN-D4": 2.0, "LC-ωPBE-D3(BJ)": 5.3, "CCSD(T)": 6.4, "ωB97M-V in C-PCM": 4.3}, "energy_without_thermal_terms_by_ωB97M-V_kJ_per_mol": 17.9}, "other_saddles_or_held_points": {"about": "These are the structures' own B3LYP-D4 energies, with no thermal terms, above the reactants' complex. None is on the paths above.", "list": [{"between": ["intermediate 3", "an adduct"], "is_a_saddle": true, "energy_kJ_per_mol": 45.9, "changing_bonds_ang": ["Ge–O 2.50", "O–H 1.32", "O–H 1.12"]}, {"between": ["intermediate 1", "an adduct"], "is_a_saddle": true, "energy_kJ_per_mol": 47.9, "changing_bonds_ang": ["Ge–O 2.97", "O–H 1.05", "O–H 1.47"]}, {"between": ["the products' complex", "intermediate 2"], "is_a_saddle": true, "energy_kJ_per_mol": 51.3, "changing_bonds_ang": ["Ge–O 2.28", "O–H 1.71", "O–H 1.04", "O–H 1.50"]}, {"between": ["the reactants' complex", "intermediate 3"], "is_a_saddle": true, "energy_kJ_per_mol": 52.6, "changing_bonds_ang": ["Ge–O 1.92", "O–H 1.36", "O–H 1.10", "O–H 1.96"]}, {"between": ["the products' complex", "an adduct"], "is_a_saddle": true, "energy_kJ_per_mol": 57.4, "changing_bonds_ang": ["Ge–O 2.46", "O–H 1.59", "O–H 1.45", "O–H 1.06", "O–H 1.02"]}, {"between": ["the products' complex", "an adduct"], "is_a_saddle": true, "energy_kJ_per_mol": 60.9, "changing_bonds_ang": ["Ge–O 2.58", "O–H 1.07", "O–H 1.41"]}]}, "starts_in_the_search": 10159, "series": ["Ge–OGeH₃, with OH or Cl on the centre, in which what changes is the number of Cl groups on the centre", "GeCl₃–OGeH₃ with each etchant"], "structures_ang": {"the separate cluster": ["Cl 2.172 -1.576 -2.072", "Ge 1.094 -0.013 -1.060", "Cl 0.075 1.172 -2.548", "Cl 2.530 1.259 -0.071", "O -0.002 -0.765 0.053", "Ge -1.266 -0.111 1.235", "H -1.821 -1.402 1.841", "H -0.504 0.769 2.233", "H -2.279 0.668 0.389"], "the reactants' complex": ["Cl 1.795 -1.705 3.181", "Ge 0.736 -1.929 1.320", "Cl -1.348 -1.555 1.665", "Cl 0.979 -3.953 0.630", "O 1.305 -0.777 0.128", "Ge 2.998 -0.589 -0.657", "O -3.789 1.092 0.518", "O -0.665 -0.424 -1.925", "O -1.600 1.649 -0.746", "O 0.364 1.825 0.888", "H 3.954 -0.309 0.505", "H 2.752 0.600 -1.585", "H 3.260 -1.917 -1.373", "H -3.673 1.098 1.483", "H -2.449 1.406 -0.236", "H -4.122 0.203 0.313", "H -0.256 -0.234 -2.784", "H 0.081 -0.620 -1.319", "H -1.293 0.827 -1.282", "H -0.845 1.805 -0.065", "H 0.815 0.983 0.665", "H 1.002 2.525 0.676"], "saddle 1": ["Cl 1.983 0.859 -1.664", "Ge 0.487 1.933 -0.535", "Cl -0.577 3.499 -1.587", "Cl 1.802 3.162 0.747", "O -0.397 1.026 0.693", "Ge -2.080 1.391 1.402", "O 0.263 -1.481 0.869", "O 2.778 -1.650 1.290", "O -0.955 0.562 -2.020", "O -0.323 -2.142 -1.568", "H -2.222 0.272 2.434", "H -1.977 2.799 1.994", "H -3.057 1.293 0.225", "H 0.069 -1.823 -0.068", "H 0.012 -0.499 0.856", "H 1.275 -1.545 1.042", "H 2.982 -1.877 2.213", "H 3.228 -0.804 1.133", "H -0.781 -0.397 -1.886", "H -1.889 0.680 -1.782", "H 0.411 -2.463 -2.118", "H -1.033 -2.798 -1.670"], "intermediate 1": ["Cl 2.268 -0.743 2.412", "Ge 0.636 0.586 1.805", "Cl 1.642 2.457 2.630", "Cl -1.137 0.819 3.072", "O 0.578 1.138 0.109", "Ge 1.574 2.472 -0.726", "O -0.769 -0.139 -1.644", "O -2.712 -0.774 -0.010", "O 0.674 -2.261 -1.101", "O -0.297 -1.166 1.202", "H 1.003 3.816 -0.268", "H 1.272 2.155 -2.194", "H 3.037 2.243 -0.341", "H -0.248 -1.002 -1.657", "H -0.253 0.422 -0.945", "H 0.158 -1.637 0.455", "H -3.283 -1.543 -0.175", "H -1.636 -0.363 -1.179", "H 1.622 -2.204 -1.305", "H 0.406 -3.165 -1.336", "H -3.302 -0.066 0.298", "H -1.234 -1.043 0.897"], "saddle 2": ["Cl -1.419 -2.893 -0.784", "Ge -0.285 -1.168 -1.501", "Cl 1.492 -1.419 -2.747", "Cl -1.671 -0.802 -3.263", "O -0.616 0.504 -0.826", "Ge -0.898 2.138 -1.752", "O -0.539 0.907 1.576", "O -0.239 -1.627 2.467", "O 0.919 -1.457 0.068", "O 2.461 0.561 0.572", "H 0.028 2.041 -2.961", "H -2.391 2.176 -2.067", "H -0.449 3.121 -0.671", "H -0.508 0.036 2.048", "H -1.359 1.346 1.855", "H -0.573 0.660 0.291", "H -1.019 -2.189 2.608", "H 0.365 -1.825 3.201", "H 0.465 -1.628 0.943", "H 1.557 -0.678 0.235", "H 2.825 0.969 -0.230", "H 1.853 1.226 0.937"], "intermediate 2": ["Cl -1.432 -2.789 -1.250", "Ge -0.156 -1.060 -1.643", "Cl 1.754 -1.268 -2.679", "Cl -1.295 -0.451 -3.505", "O -0.528 0.577 -0.863", "Ge -0.782 2.301 -1.657", "O -0.327 0.873 1.623", "O -0.612 -1.774 2.247", "O 0.814 -1.530 0.023", "O 2.380 0.312 0.923", "H 0.251 2.339 -2.777", "H -2.244 2.319 -2.092", "H -0.457 3.167 -0.441", "H -0.536 0.009 2.049", "H -0.962 1.521 1.967", "H -0.445 0.660 0.188", "H -0.141 -2.182 2.992", "H -1.484 -2.201 2.222", "H 1.497 -0.828 0.323", "H 0.246 -1.714 0.830", "H 2.796 0.854 0.233", "H 1.662 0.865 1.288"], "saddle 3": ["Cl 1.983 1.989 -1.861", "Ge 0.036 1.516 -0.977", "Cl -1.726 1.381 -2.267", "Cl -0.374 3.657 -0.354", "O 0.401 -0.380 -1.431", "Ge 1.983 -1.385 -1.163", "O -0.050 0.940 0.754", "O -1.610 -2.042 -0.900", "O -0.421 2.339 2.874", "O -0.529 -1.320 1.471", "H 1.415 -2.782 -0.914", "H 2.650 -0.737 0.048", "H 2.748 -1.230 -2.476", "H -0.403 -0.969 -1.326", "H -0.208 1.586 1.530", "H -0.242 -0.147 1.077", "H -2.529 -1.765 -1.047", "H -1.535 -2.928 -1.292", "H 0.309 2.951 3.060", "H -1.216 2.897 2.860", "H -0.968 -1.753 0.693", "H 0.287 -1.821 1.638"], "intermediate 3": ["Cl 3.987 1.888 0.831", "Ge 1.803 1.655 0.181", "Cl 1.033 2.922 1.793", "Cl 2.124 2.571 -1.781", "O -0.093 1.369 -0.366", "Ge -0.774 0.613 -1.957", "O -0.120 -1.526 1.223", "O -1.045 -2.996 -0.647", "O -1.701 0.536 1.619", "O 1.878 -0.143 0.347", "H -1.019 1.814 -2.868", "H -2.042 -0.077 -1.455", "H 0.326 -0.334 -2.434", "H -0.484 -2.114 0.458", "H -0.694 1.163 0.403", "H -0.809 -0.825 1.441", "H -0.873 -2.608 -1.521", "H -0.621 -3.869 -0.668", "H -1.679 0.949 2.498", "H -2.640 0.467 1.378", "H 0.687 -1.013 0.873", "H 2.753 -0.442 0.651"], "saddle 4": ["Cl 0.536 -2.356 0.404", "Ge 0.167 -0.941 1.989", "Cl -1.122 -2.084 3.337", "Cl 1.911 -0.561 3.199", "O 1.316 0.646 0.381", "Ge 3.015 1.346 0.382", "O -0.925 0.437 1.693", "O -3.054 -0.087 0.220", "O 0.391 0.098 -2.158", "O -2.129 -0.820 -1.911", "H 3.059 2.246 1.620", "H 3.998 0.170 0.470", "H 3.146 2.123 -0.936", "H 1.014 0.440 -0.536", "H -0.405 1.080 1.163", "H -2.278 0.117 0.828", "H -2.636 -0.426 -0.767", "H -3.548 -0.823 0.625", "H 0.439 0.891 -2.717", "H 0.956 -0.556 -2.603", "H -1.202 -0.472 -2.029", "H -2.649 -0.468 -2.652"], "the products' complex": ["Cl 2.318 -0.025 2.955", "Ge 0.218 0.240 2.617", "Cl -0.121 2.119 1.624", "Cl -0.791 0.310 4.519", "O 0.927 0.163 -1.774", "Ge 2.222 1.508 -1.476", "O -1.518 0.825 -1.573", "O -2.635 -0.698 0.445", "O 1.272 -1.962 -0.419", "O -0.322 -1.132 1.666", "H 1.393 2.786 -1.584", "H 3.216 1.282 -2.614", "H 2.770 1.204 -0.083", "H -1.994 0.645 -2.399", "H -0.068 0.437 -1.687", "H 0.707 -1.784 0.369", "H -3.092 -1.504 0.152", "H -1.969 0.283 -0.883", "H 0.903 -2.757 -0.835", "H 1.068 -0.722 -1.261", "H -3.281 -0.223 0.995", "H -1.225 -0.996 1.245"]}, "run_times": ["search by a learned potential (OrbMol-v2) plus a model of solvation, 2 runs (13 to 22 atoms): 310 to 1,018 s each on 16 vCPUs (AMD EPYC).", "convergence of saddles, with the descents to their ends, by B3LYP-D4 in C-PCM water, in PySCF, 11 runs (22 atoms): 373 to 919 s each on 8 vCPUs (AMD EPYC).", "relaxation of the lowest candidates by B3LYP-D4 in C-PCM water, in PySCF, 5 runs (22 atoms): 449 to 638 s each on 8 vCPUs (AMD EPYC).", "vibrations by B3LYP-D4 in C-PCM water, in PySCF, 10 runs (9 to 22 atoms): 152 to 1,487 s each on 16 vCPUs (AMD EPYC, Intel Xeon).", "def2-TZVPD single points in PySCF, in four functionals in SMD water, and in ωB97M-V also in C-PCM and a vacuum, 20 runs (3 to 22 atoms): 18 to 1,060 s each on 4 vCPUs (AMD EPYC, Intel Xeon).", "search by a learned potential (OrbMol-v2) plus a model of solvation, 4 runs (3 to 9 atoms): 10 to 203 s each on 4 vCPUs (AMD EPYC).", "relaxation of the lowest candidates by B3LYP-D4 in C-PCM water, in PySCF, 5 runs (3 to 13 atoms): 17 to 278 s each on 4 vCPUs (AMD EPYC).", "vibrations by B3LYP-D4 in C-PCM water, in PySCF, 4 runs (3 to 13 atoms): 7 to 149 s each on 4 vCPUs (AMD EPYC, Intel Xeon)."]}